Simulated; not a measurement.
{"formula": "CsNaO", "space_group": "P4/nmm", "property": "refractive index and optical absorption", "method": {"name": "r²SCAN+rVV10 by independent particles, moved to HSE06's gap, without excitons, local fields, phonons or spin–orbit coupling", "program": "dft", "known_error": "In our tests on 54 crystals with direct gaps over 1.2 eV, it missed the refractive index measured below the gap by 3% on average, while Abbe numbers were about a quarter too high, and absorption near the edge was often only half the measured."}, "notes": ["Local fields would lower the index and the absorption most for light polarised perpendicular to its layers. In our tests on four layered semiconductors, that index less the one within the layers was 0.2 to 0.6 too high, so a large birefringence may be half the real one, and a small one many times too small or of the wrong sign.", "The onsets share the error of HSE06's gap. In our tests on 150 semiconductors to which it gave 1 to 4 eV, HSE06 missed the measured gap by 0.3 eV on average, and was up to about 1 eV too narrow in ionic ones.", "The remaining notes are on the crystal's structure and ground state.", "The gap in r²SCAN+rVV10 is typically 20 to 30% too narrow, by our tests."], "values": {"refractive_index_at_long_wavelengths": 1.89, "electronic_permittivity": 3.57, "refractive_index_at_589_nm": 1.96, "refractive_index_at_589_nm_by_polarisation": {"across c": 1.95, "along c": 1.97}, "birefringence_at_long_wavelengths": 0.013, "birefringence_at_589_nm": 0.013, "abbe_number": 17, "onset_of_direct_absorption_at_1_per_μm_eV": 3.58, "onset_above_band_gap_eV": 0.06, "onset_of_direct_absorption_at_10_per_μm_eV": 4.43, "direct_absorption_at_589_nm_per_μm": 0, "efficiency_of_an_ideal_solar_cell_0.5_μm_thick_by_direct_absorption_percent": 0.9}, "structure": {"origin_choice": 2, "cell": {"a": 3.909, "c": 8.031}, "sites": [["Cs", "2c", 0.25, 0.25, 0.325], ["Na", "2a", 0.75, 0.25, 0], ["O", "2c", 0.25, 0.25, 0.8382]], "relaxed_in": "r²SCAN+rVV10", "starting_structure": "a calculated one, made by putting other elements into a structure from the Materials Project or the Crystallography Open Database and relaxing it with the learned potential PET-OMat"}, "ground_state": {"method": "r²SCAN+rVV10", "program": "dft", "energy_above_hull_meV_per_atom": 0, "magnetic_order": "none"}, "notes_on_the_results": {"notes": ["Every transition is moved up by 0.72 eV, which makes the least direct gap 3.55 eV, as in HSE06. The band gap in HSE06 is 3.52 eV, and without phonons nothing is absorbed between the two.", "The transition across r²SCAN+rVV10's least direct gap, at Γ, is allowed: its Kane energy 2|p|²/m is 2.56 eV, as a mean over polarisations (3.8 across c and 0.00 along c). That is summed over the 2 transitions within about 0.03 eV of the lowest.", "Some polarisation reaches 1 per μm at 3.56 eV, and at 3.95 eV all of them do, a spread of 0.39 eV. By axis, it is first reached at 3.56 eV across c and 3.95 eV along c.", "Up to 11 eV, the mean ε₂, smoothed by 0.1 eV, has peaks of 5.4 at 4.9 eV, 4.7 at 5.6 eV, 2.9 at 7.3 eV and 1.5 at 9.3 eV."]}, "run_times": {"this_property": ["HSE06 single point with band energies (6 atoms, 64 k-points, bands at 1 k-point): 4 s on 16 vCPUs (AMD EPYC).", "r²SCAN+rVV10 single point with independent-particle optics (6 atoms, 128 k-points, 49 bands, k·p interpolation between the k-points): 13 s on 4 vCPUs (Intel Xeon).", "r²SCAN+rVV10 single point with independent-particle optics (6 atoms, 128 k-points, 1 k-point for the optics, 12 empty bands): 6 s on 4 vCPUs (Intel Xeon).", "Together these used 2.3 vCPU-minutes."]}}